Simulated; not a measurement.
{"formula": "Rb2SrMgBr6", "space_group": "P2_1/c", "property": "effective masses", "method": {"name": "r²SCAN+rVV10 without spin–orbit coupling or phonons, as the bare bands' conductivity masses, averaged over each edge's carriers at 300 K", "program": "The DFT code and BoltzTraP2 26.3.1", "known_error": "We have no test on bands as narrow as its holes', whose masses depend strongly on the functional, and whose real carriers often hop as small polarons, while in our tests the electrons' masses of 12 semiconductors were 8% off HSE06's."}, "notes": ["A carrier's mass is the harmonic mean over directions.", "The distance to the next band is the least at one k-point, among the states within 0.1 eV of the edge.", "Spin–orbit coupling splits a degenerate valence top, and can make the holes' density-of-states mass lighter.", "Coordinates of k are in the reciprocal axes of the conventional cell.", "The remaining notes are on the crystal's structure and ground state.", "The gap of a halide in r²SCAN+rVV10 is typically 25 to 35% too narrow, by our tests."], "caution": "Some of these results are doubtful; see the notes after them.", "values": {"electron_mass_mₑ": 0.34, "electron_masses_by_direction_mₑ": {"along b": 0.33, "at 18° from the normal to the ab plane": 0.34, "at 18° from a": 0.35}, "electron_density_of_states_mass_mₑ": 0.33, "effective_density_of_conduction_states_at_300_K_per_cm3": 4.8e+18, "conduction_bottom_at": "Γ", "distance_to_the_next_conduction_band_eV": 0.63, "hole_mass_mₑ": 6.4, "hole_masses_by_direction_mₑ": {"at 9° from the normal to the ab plane": 5.0, "at 9° from a": 6.7, "along b": 8.4}, "hole_density_of_states_mass_mₑ": 10, "effective_density_of_valence_states_at_300_K_per_cm3": 8e+20, "valence_top_at": "zone-boundary point k = (0.5, 0.5, −0.5)", "distance_to_the_next_valence_band_eV": 0.0}, "structure": {"cell": {"a": 7.637, "b": 7.936, "c": 13.39, "beta": 124.45}, "sites": [["Rb", "4e", 0.2725, 0.066, 0.752], ["Sr", "2a", 0, 0, 0], ["Mg", "2d", 0.5, 0, 0.5], ["Br", "4e", 0.1862, 0.0114, 0.2653], ["Br", "4e", 0.2521, 0.6859, 0.0398], ["Br", "4e", 0.3579, 0.2155, 0.0405]], "relaxed_in": "r²SCAN+rVV10", "starting_structure": "a calculated one from the Alexandria database"}, "ground_state": {"method": "r²SCAN+rVV10", "program": "dft", "energy_above_hull_meV_per_atom": 25, "magnetic_order": "none"}, "notes_on_the_results": {"notes": ["Two bands meet at the valence top, to within 5 meV.", "With spin–orbit coupling the valence top is at Γ, so the holes' masses may differ from these."]}, "run_times": {"this_property": ["r²SCAN+rVV10 single point with band energies, 6 runs (20 atoms, 18 k-points): from 15 s (bands at 30 k-points) to 75 s (bands at 320 k-points) on 16 vCPUs (Intel Xeon), summing to 3.7 min.", "r²SCAN+rVV10 single point with band energies (20 atoms, 18 k-points, bands at 1 k-point): 22 s on 4 vCPUs (Intel Xeon).", "BoltzTraP2, band interpolation and Boltzmann transport (20 atoms, 14 bands, 506 irreducible k-points): 18 s on 4 vCPUs (AMD EPYC).", "Together these used 62 vCPU-minutes."]}}